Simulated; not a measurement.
{"formula": "SrSiO3", "space_group": "C2/c", "property": "barrier to an ion's migration", "of": {"ion": "Sr", "charge": 2, "mechanism": "vacancy", "path": "the easiest"}, "method": {"name": "r²SCAN in a supercell, on paths from nudged elastic bands in the learned potential PET-MAD", "program": "The DFT code, with UPET 0.3.1 and ASE 3.30 for the paths", "known_error": "For doubly charged ions in crystals without moments we have compared only four barriers with measurements, which plain r²SCAN missed by 0.1 to 0.3 eV, three of them too low."}, "notes": ["The barrier is the least energy, above the lowest form of one isolated vacancy, at which the hops that were found join into an endless path. The energy to make the vacancy, its binding to other defects, and zero-point motion are left out.", "The supercell has 90 atoms and repeats every 10.9 Å, with the crystal's lattice held. The vacancy is made by removing Sr²⁺, against a uniform background charge, so no polaron goes with it.", "The potential's own figures and the size corrections come from structures that the learned potential PET-MAD relaxed and DFT didn't. The potential was trained on r²SCAN, and has no notion of charge.", "Each energy has its own size correction, for the strain between the defect and its periodic copies, which the potential finds in a cell of 270 atoms. By a sum over point charges, the charge's interaction with its copies makes the barrier too high by about 0.6 eV divided by the static permittivity, which wasn't calculated.", "An element's sites are numbered in the order in which the structure lists them.", "The search follows a limited number of forms and hops, and can miss a lower path.", "Fixed settings of the search for hops, unless a run says otherwise: BFGS relaxes the defect's forms to 0.015 eV/Å or for 150 steps, whichever comes first. Each hop is first relaxed halfway along, in up to 5 of the roomiest ways past the atoms in between. Only hops that may bear on a barrier, and a few more, get a band, by one of those ways. Another way gets one only if its middle lies below that band's top, so a lower way can be missed. A band starts with 5 to 9 images between its ends, and has springs of 1 eV/Å² and the improved tangent. FIRE moves it to 0.3 eV/Å or for 25 steps, and then, with its top image climbing and looser limits for the others, to 0.04 eV/Å or for 80 steps. A band that passes a resting place is split there. A top image that hasn't settled is then moved on its own, by BFGS. A hop is given up if its ends relax to other places, if over 0.12 eV/Å is left on its top image, or if an atom jumps over 2.2 Å between images. In a larger cell BFGS relaxes each form and saddle to 0.01 eV/Å or for 110 steps, with a saddle kept from moving along its band. Any band still running 120 minutes into the search is stopped, and so is any relaxation at 180 minutes.", "Fixed settings of DFT's correction of a hop: it takes up to 10 quasi-Newton steps, which start from the potential's force constants and move no atom over 0.2 Å. They end once the next is predicted to change the energy by under 0.02 eV, or 0.06 after the last that is allowed, and that change is added. A saddle whose first forces reach 0.15 eV/Å (rms) is also tested by a step off it, if any step is left.", "The remaining notes are on the crystal's structure and ground state.", "The gap in r²SCAN is typically 20 to 30% too narrow, by our tests."], "structure": {"cell": {"a": 12.346, "b": 7.152, "c": 10.892, "beta": 111.61}, "sites": [["Sr", "4c", 0.25, 0.25, 0], ["Sr", "8f", 0.0869, 0.2404, 0.4991], ["Si", "4e", 0, 0.8316, 0.25], ["Si", "8f", 0.1239, 0.4579, 0.2463], ["O", "4e", 0, 0.3686, 0.25], ["O", "8f", 0.0472, 0.0654, 0.8892], ["O", "8f", 0.1067, 0.3105, 0.7482], ["O", "8f", 0.127, 0.4079, 0.105], ["O", "8f", 0.2224, 0.4059, 0.3846]], "relaxed_in": "r²SCAN", "starting_structure": "a measured one from the Crystallography Open Database"}, "values": {"barrier_eV": 1.58, "path_crosses_the_crystal": "along b", "hops_calculated_in_DFT": [{"between": "Sr1 and Sr2", "length_Å": 4.04, "direction": "in the ab plane", "saddle_above_the_lowest_form_eV": 1.44}, {"between": "Sr2 and Sr2", "length_Å": 4.02, "direction": "along a", "saddle_above_the_lowest_form_eV": 1.58}, {"between": "Sr2 and Sr2", "length_Å": 4.06, "saddle_above_the_lowest_form_eV": 1.62}, {"between": "Sr1 and Sr2", "length_Å": 4.16, "direction": "along a", "saddle_above_the_lowest_form_eV": 1.76}, {"between": "Sr1 and Sr2", "length_Å": 4.16, "direction": "in the ab plane", "saddle_above_the_lowest_form_eV": 1.78}], "energy_above_the_lowest_form_eV": {"Sr1": 0.0, "Sr2": 0.05}, "neighbours_of_the_moving_ion": {"at_the_limiting_saddle": "3 O at 2.27 to 2.52 Å, 2 more O at 2.69 to 2.97 Å and 3 Si at 3.27 to 3.39 Å", "nearest_other_atom_there": "Sr at 3.37 Å", "nearest_O_there_had_they_not_moved": "1.80 to 2.49 Å", "nearest_O_when_it_is_on_its_lattice_site": "8 at 2.45 to 2.74 Å"}, "size_correction_in_the_barrier_eV": -0.07, "by_the_learned_potential_alone": {"barrier_eV": 1.55, "energies_along_the_limiting_hop_without_size_correction_eV": [0.04, 0.35, 1.16, 1.62, 1.57, 1.54, 1.07, 0.36, 0.03], "limiting_hop_bows_by_Å": 0.9}}, "ground_state": {"method": "r²SCAN", "program": "dft", "energy_above_hull_meV_per_atom": 0, "magnetic_order": "none"}, "notes_on_the_results": {"notes": ["As the potential relaxes it, without DFT, the vacancy is lowest at Sr1. It is 0.02 eV higher at Sr2.", "On the potential's vacancy and saddle, r²SCAN found forces of 0.09 eV/Å (rms). Relaxing them in r²SCAN moved atoms by up to 0.08 Å. That took 1 step for the vacancy and 1 step for the saddle.", "Of 8 candidate hops, the potential has a finished band for each. With no correction for the cell's size, it has the limiting hop's top at 1.62 eV. The lowest hops that this calculation left to the potential are one from Sr1 to Sr2, of 5.07 Å, with its top at 3.26 eV; one from Sr2 to Sr2, of 5.05 Å in the ac plane, at 3.34 eV; one from Sr2 to Sr2, of 4.29 Å, at 3.34 eV.", "By the potential alone, on structures that it relaxed and with its size corrections, joining hops into one network in the ab plane takes 0.03 eV more than its own easiest path.", "Joining hops into one network in all three directions takes 3.31 eV, by a calculation that rests partly on structures which only the potential relaxed.", "In the supercell the potential has 1.62 eV for the saddle that limits its own easiest path, and on the same structures, with no atom moved, a second potential, PET-OMat, has 1.58 eV."]}, "run_times": {"this_property": ["The learned potential PET-MAD, relaxations and nudged elastic bands for a vacancy's hops, then single points of the smaller cell in PET-OMat (89 atoms, at least 8 paths, minima and saddles relaxed again with 269 atoms): 5.1 min on 16 vCPUs (AMD EPYC).", "The learned potential PET-MAD, finite-difference Hessian to precondition DFT's steps, 7 runs (89 atoms): 69 to 93 s each on 4 vCPUs, summing to 9.0 min.", "r²SCAN single point, 14 runs (89 atoms, 1 k-point, charged cell): 19 to 29 s each on 4 vCPUs (AMD EPYC), summing to 5.6 min.", "Together these used 2.3 vCPU-hours."]}}